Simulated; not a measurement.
{"formula": "Al2TiO5", "space_group": "Cmcm", "property": "point defect", "of": {"defect": "Si on Al's site"}, "method": {"name": "HSE06 supercell at one k-point, with the atoms held where r²SCAN left them after a search in PBEsol, and corrected for its size", "program": "VASP 6.6.1, with our DFT code for the band gap and the permittivities, and pydefect 0.10.1 for the correction", "known_error": "Twenty donors' levels were 0.13 eV from measured ones on average, but the eight deeper than 0.1 eV were 0.3 off and the worst 1.2."}, "notes": ["Charges from +1 to −1 were calculated, in a supercell of 96 atoms whose images lie 10.0 Å apart. There, at one mean-value k-point, away from Γ, VASP relaxed eight defect structures with PBEsol, and then, with r²SCAN, the best at each charge that the defect held. A relaxation stops, often at its first step in the second functional, once it is predicted to gain under 4 meV more in the first or 8 meV in the second, and that gain is counted. One that runs out of steps may have up to 50 meV left. The size correction (after Kumagai and Oba) uses a static permittivity of 9 to 24 by axis.", "Only the nearest neighbours are listed, so longer bonds may be left out.", "In such a compound of Ti, HSE06's gap may be too wide as well as too narrow, and the levels' depths err with it.", "The remaining notes are on the crystal's structure and ground state.", "In a wide-gap oxide of Ti, V, Nb, Ta, Mo or W, the gap in r²SCAN is typically 0 to 15% below the measured edge of absorption, by our tests."], "values": {"host_band_gap_eV": 4.75, "stable_charges": [1, 0], "further_charges_may_be_stable": true, "transition_levels": [{"charges": "+1/0", "above_valence_band_eV": 3.96, "below_conduction_band_eV": 0.79}]}, "structure": {"cell": {"a": 3.592, "b": 9.347, "c": 9.671}, "sites": [["Al", "8f", 0, 0.1405, 0.0557], ["Ti", "4c", 0, 0.8159, 0.25], ["O", "4c", 0, 0.2359, 0.25], ["O", "8f", 0, 0.0445, 0.617], ["O", "8f", 0, 0.3125, 0.5665]], "relaxed_in": "r²SCAN", "starting_structure": "a calculated one from the Materials Project"}, "ground_state": {"method": "r²SCAN", "program": "our DFT code", "energy_above_hull_meV_per_atom": 23, "magnetic_order": "none"}, "notes_on_the_results": {"notes": ["VASP then ran HSE06 on two of the defect's structures and on the perfect cell, with the atoms held. Those are the states that were stable in r²SCAN or might become so, and the hybrid hasn't tested any other charge. The valence-band top is the perfect cell's highest level, moved by r²SCAN's step from its k-point to the true top, and the gap of 4.8 eV is HSE06's by our DFT code.", "As the Fermi level rises through the gap, the defect's charge goes from +1 to 0. (+1/0) lies 3.96 eV above the valence-band top and 0.79 eV below the conduction-band bottom. No negative state was found to be stable in the gap (but no starting structure put a second electron into the first one's distortion).", "Counting from the valence-band top, the study from r²SCAN's energies, in the same gap, has (+1/0) at 3.75 eV. That study's energy at a charge of 0 isn't plain r²SCAN's, whose self-interaction tends to spread a carrier. The trapped electron's energy is taken from its orbital, as calculated in the same structure without that carrier.", "At a charge of +1, it has 6 O at 1.74 to 1.96 Å, where Al had 6 O at 1.83 to 2.08 Å. At a charge of 0, with one unpaired electron and 92% of the atoms' spin on one Ti, it has 6 O at 1.71 to 2.04 Å, where Al had 6 O at 1.83 to 2.08 Å.", "With self-interaction taken out, the study in r²SCAN traps an electron 1.00 eV from the conduction-band bottom, at a charge of 0. Methods can differ by half an eV or more on such a carrier, even on one structure."]}, "run_times": {"this_property": ["Our DFT code, r²SCAN single point (16 atoms, 80 k-points): 15 s on 4 vCPUs (Intel Xeon Platinum 8259CL).", "Our DFT code, HSE06 single point with band energies (16 atoms, 48 k-points, bands at 3 k-points): 32 s on 16 vCPUs (AMD EPYC).", "Our DFT code, r²SCAN single point with band energies (16 atoms, 108 k-points, bands at 4 k-points): 4 s on 4 vCPUs (AMD EPYC).", "Our DFT code, r²SCAN DFPT Γ-point phonons, permittivity and Born charges with their ground state (16 atoms, 80 k-points, further k-points of its own for the field's response): 14 s on 16 vCPUs (AMD EPYC).", "pydefect, finite-size charge corrections, 16 runs: 2 to 6 s each on 4 vCPUs, summing to 51 s.", "Its runs, timed or not, include those on the perfect crystal, and the semilocal search for the defect's structures."]}}